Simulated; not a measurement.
{"formula": "K2Be(SO4)2·2H2O", "space_group": "P2_1/c", "property": "refractive index and optical absorption", "method": {"name": "r²SCAN by independent particles, moved to HSE06's gap, without excitons, local fields, phonons or spin–orbit coupling", "program": "dft", "known_error": "In our tests on 54 crystals with direct gaps over 1.2 eV, it missed the refractive index measured below the gap by 3% on average, while Abbe numbers were about a quarter too high, and absorption near the edge was often only half the measured."}, "notes": ["The onsets share the error of HSE06's gap. In our tests on 19 crystals other than halides to which it gave over 6 eV, HSE06 missed the measured gap, mostly an edge of absorption, by 0.65 eV on average, and was usually too narrow.", "The remaining notes are on the crystal's structure and ground state.", "The gap in r²SCAN is typically 20 to 30% too narrow, by our tests."], "structure": {"cell": {"a": 11.109, "b": 11.551, "c": 7.281, "beta": 95.92}, "sites": [["K", "4e", 0.0917, 0.2413, 0.4771], ["K", "4e", 0.3891, 0.0982, 0.8227], ["Be", "4e", 0.233, 0.583, 0.9097], ["H", "4e", 0.0892, 0.5171, 0.6968], ["H", "4e", 0.1883, 0.5854, 0.5951], ["H", "4e", 0.2948, 0.7293, 0.3868], ["H", "4e", 0.4074, 0.6869, 0.9631], ["S", "4e", 0.1259, 0.5531, 0.2473], ["S", "4e", 0.3663, 0.1134, 0.3299], ["O", "4e", 0.01, 0.5948, 0.3059], ["O", "4e", 0.1294, 0.0732, 0.7414], ["O", "4e", 0.1353, 0.6039, 0.059], ["O", "4e", 0.1497, 0.5801, 0.711], ["O", "4e", 0.229, 0.5966, 0.3752], ["O", "4e", 0.269, 0.1867, 0.2406], ["O", "4e", 0.3101, 0.0312, 0.4611], ["O", "4e", 0.3251, 0.6906, 0.8963], ["O", "4e", 0.4254, 0.0458, 0.1954], ["O", "4e", 0.4521, 0.1852, 0.4491]], "relaxed_in": "r²SCAN", "starting_structure": "a calculated one from the Materials Project"}, "values": {"refractive_index_at_long_wavelengths": 1.5, "electronic_permittivity": 2.25, "refractive_index_at_589_nm": 1.51, "birefringence_at_long_wavelengths": 0.008, "birefringence_at_589_nm": 0.009, "abbe_number": 89, "onset_of_direct_absorption_at_1_per_μm_eV": 8.62, "onset_above_band_gap_eV": 1.39, "onset_of_direct_absorption_at_10_per_μm_eV": 9.53, "direct_absorption_at_589_nm_per_μm": 0, "efficiency_of_an_ideal_solar_cell_0.5_μm_thick_by_direct_absorption_percent": 0.0}, "ground_state": {"method": "r²SCAN", "program": "dft", "energy_above_hull_meV_per_atom": 0, "magnetic_order": "none"}, "notes_on_the_results": {"notes": ["Every transition is moved up by 1.17 eV, which makes the least direct gap 7.23 eV, as in HSE06. That is also its band gap.", "The transition across r²SCAN's least direct gap, at Γ, is forbidden or nearly so: its Kane energy 2|p|²/m is under 0.01 eV. The first transition at that point whose mean Kane energy is 1 eV or more lies 1.78 eV higher.", "Direct absorption that is under 1 per μm, but can still matter in a thick piece, begins at the least direct gap of 7.23 eV.", "Some polarisation reaches 1 per μm at 8.50 eV, and at 8.87 eV all of them do, a spread of 0.38 eV. The first polarisation lies at 4° from a and the last nearly perpendicular to the ab plane, 86° apart.", "Up to 14 eV, the mean ε₂, smoothed by 0.1 eV, has a peak of 2.5 at 11.7 eV."]}, "run_times": {"this_property": ["HSE06 single point with band energies (76 atoms, 6 k-points, bands at 6 k-points): 41 s on 32 vCPUs (AMD EPYC).", "r²SCAN single point with independent-particle optics (76 atoms, 24 k-points, 413 bands, k·p interpolation between the k-points): 1.7 min on 16 vCPUs (AMD EPYC).", "r²SCAN single point with independent-particle optics (76 atoms, 24 k-points, 1 k-point for the optics, 145 empty bands): 44 s on 16 vCPUs (AMD EPYC).", "Together these used 61 vCPU-minutes."]}}